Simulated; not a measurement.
{"formula": "NiP4", "space_group": "C2/m", "property": "optical response and colour of a metal", "method": {"name": "r²SCAN", "program": "dft", "known_error": "In our tests on 21 metals, its reflectance near 633 nm missed the measured one by 4 percentage points in the median, but by 19 to 28 in copper, TiN and AuAl₂, and in an earlier test by 38 in VN."}, "notes": ["The spectrum is that of independent particles, without local fields or spin–orbit coupling. The free electrons' damping isn't calculated, but taken as 0.1 eV. The transitions between bands are smeared by 0.1 eV, and their lifetimes, which would smooth peaks and dips, are left out.", "A reflectance is a flat surface's at normal incidence, and the colour is that of its mirror reflection in daylight. They and ε are means over polarisations. The film is free-standing and has that mean ε, and the sunlight is AM1.5G. The sphere is far smaller than the wavelength, and a value for a range is a mean over photon energy. The dip is the lowest clear local minimum from 390 to 750 nm, and its place is only rough.", "The lowest plasmon is taken as the first energy at which ε₁ rises through zero with an ε₂ under 2, or under 5 if that zero is sharp. The strongest peak of energy loss can lie far higher. Over 8 eV ε₁ often grazes zero, so the plasmon can be many eV wide, and another zero could have counted. Its energy hasn't been tested against measurement."], "values": {"unscreened_plasma_energy_of_free_electrons_eV": 5.22, "least_unscreened_plasma_energy_over_polarisations_eV": 4.12, "polarisation_of_plasmon_and_onset": "in the direction in which the crystal conducts best", "lowest_plasmon_eV": 20.93, "interband_onset_eV": null, "reflectance_percent": {"450 nm": 39, "550 nm": 44, "633 nm": 47, "650 nm": 47}, "permittivity_at_633_nm": {"ε1": -0.61, "ε2": 12}, "dip_in_reflectance": {"wavelength_nm": 450, "reflectance_percent": 39}, "interband_ε2": {"0.5 eV": 68, "0.75 eV": 34, "1 eV": 21, "1.25 eV": 17, "1.5 eV": 14, "2 eV": 12, "3 eV": 10, "5 eV": 11}, "plasmonic_quality_−ε1/ε2_at_633_nm": 0.05, "colour_CIELAB": {"L*": 72, "a*": 1, "b*": 5, "C*": 5}, "sunlight_absorbed_by_an_opaque_piece_percent": 44, "daylight_through_a_10_nm_film_percent": 39, "width_of_hyperbolic_range_eV": 0.0, "absorption_of_a_small_sphere_in_water_um2_per_um3": {"400 to 700 nm": 17, "700 to 1350 nm": 7.8}, "mean_interband_ε2_from_800_to_2500_nm": 28}, "structure": {"cell": {"a": 9.691, "b": 3.616, "c": 4.724, "beta": 110.44}, "sites": [["Ni", "2a", 0, 0, 0], ["P", "4i", 0.2279, 0, 0.3435], ["P", "4i", 0.4373, 0, 0.2553]], "relaxed_in": "r²SCAN", "starting_structure": "a calculated one from the Alexandria database"}, "ground_state": {"method": "r²SCAN", "program": "dft", "energy_above_hull_meV_per_atom": 88, "magnetic_order": "none"}, "notes_on_the_results": {"notes": ["The free electrons' plasma energy is 5.22 eV (5.7 along b, 5.7 at 25° from c and 4.1 at 46° from a). The plasmon is given for light polarised in the direction in which the crystal conducts best. That polarisation's ε₁ first rises through zero at 2.65 eV, but with an ε₂ of 9.9 that is too damped to count as a plasmon. The lowest zero that is sharp, or has little loss, is the plasmon at 20.93 eV.", "Up to 8 eV, the mean ε₂ of the transitions between bands has a local peak of 14 at 3.6 eV. For light polarised in the direction in which the crystal conducts best, the ε₂ of the transitions between bands is already over 1 at 0.3 eV, the lowest energy that is looked at, so no onset is given. A clear window, in which it stays under 1 just above the plasmon, is looked for only where the plasmon lies under 5 eV.", "At 633 nm, by axis, ε is −5.4 + 10i along b, −2.1 + 20i at 25° from c and 5.7 + 6.4i at 46° from a. Depending on the polarisation, the reflectance runs from 28 to 56%, a contrast of 28 points.", "The absorption of a small sphere of it in water has no strong, clear peak between 0.5 and 5 eV, but rises to 38 μm² per μm³ by 5 eV. The sphere's plasmon needs ε₁ near −3.5 and a small ε₂.", "From 4.47 eV to 6.01 eV, ε₁ is negative for one polarisation and positive for another, and that is the widest of several such stretches. But to count as hyperbolic it has to be larger in size than ε₂ in both, and no such range is 0.05 eV wide. Within that stretch it comes nearest at 5.56 eV, where ε is −2.3 + 13i at 3° from a and 2.5 + 9.6i along b.", "The remaining notes are on the crystal's structure and ground state.", "Another structure of this formula, one from Alexandria in space group P2_1/c, lies 45 meV per atom below the crystal."]}, "run_times": {"this_property": ["r²SCAN single point with independent-particle optics (5 atoms, 768 k-points, 384-point k-mesh for the optics, 51 bands, k·p interpolation between the k-points): 22 s on 4 vCPUs (AMD EPYC)."]}}